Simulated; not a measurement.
{"material": "amorphous Zn₆₅In₁₄Ge₁₃Si₈ oxide", "nominal_atomic_percent": {"Ge": 5.7, "In": 6.14, "O": 56.14, "Si": 3.51, "Zn": 28.51}, "how_its_cells_were_made": "The learned potential PET-MAD-S 1.6 cooled 6 melts of about 99 atoms (starting temperature 2500 to 2800 K) at 55 to 61 K/ps, with its pressure corrected to DFT's, to 45% of their starting temperature, and then to 300 K in a few ps. VASP, in r²SCAN+rVV10 without spin, then relaxed each glass's atoms and volume at 0 K. Springs kept the hot anions from pairing. So fast a quench leaves more disorder than a real glass has, and the composition may really crystallise or unmix.", "cell": "Number 1 of 6. One cell's values scatter about the glass's.", "atoms_in_the_cell": {"Ge": 6, "In": 6, "O": 55, "Si": 3, "Zn": 28}, "structure": {"method": "A learned potential's quench, last relaxed in r²SCAN+rVV10 by our DFT code.", "cubic_cell_side_angstrom": 10.665, "positions_angstrom": {"Ge": [[5.98, 1.15, 3.99], [8.54, 1.29, 9.97], [2.69, 5.58, 7.06], [0.84, 6.76, 5.09], [8.74, 2.74, 7.03], [10.56, 9.54, 5.63]], "In": [[3.29, 2.49, 8.25], [0.71, 5.68, 1.92], [2.56, 0.51, 5.23], [2.57, 5.57, 10.22], [0.26, 8.56, 10.66], [8.14, 7.13, 5.63]], "O": [[10.0, 9.23, 1.77], [6.8, 7.43, 10.36], [4.17, 6.91, 10.13], [6.99, 3.29, 6.91], [1.44, 1.65, 8.73], [2.58, 9.95, 8.41], [9.21, 5.56, 1.41], [3.6, 4.12, 7.04], [5.26, 2.72, 4.22], [5.08, 1.45, 8.77], [6.19, 5.01, 1.98], [10.01, 6.14, 5.66], [5.59, 4.55, 9.53], [7.37, 9.3, 2.26], [10.58, 1.47, 3.01], [7.44, 2.45, 0.09], [7.34, 1.63, 2.99], [0.58, 4.65, 10.64], [8.59, 4.89, 9.36], [3.81, 6.91, 7.15], [4.85, 9.75, 0.29], [1.07, 8.18, 6.14], [0.07, 10.1, 9.26], [8.75, 7.45, 3.5], [0.3, 4.1, 3.36], [6.29, 8.02, 4.95], [9.21, 9.89, 4.21], [4.25, 7.72, 2.63], [4.88, 2.14, 1.24], [6.5, 0.5, 5.56], [1.18, 7.18, 3.44], [1.98, 5.49, 5.47], [7.9, 5.09, 4.59], [9.15, 8.92, 6.58], [2.12, 2.39, 4.31], [2.93, 5.14, 1.79], [1.8, 2.44, 1.7], [1.55, 5.82, 8.34], [9.15, 2.36, 5.38], [1.65, 7.27, 0.64], [9.7, 7.55, 9.37], [5.25, 9.12, 7.82], [8.59, 1.43, 8.18], [2.99, 3.49, 10.03], [6.77, 6.48, 7.2], [9.96, 3.96, 7.19], [0.68, 0.14, 6.72], [9.95, 2.03, 0.04], [8.08, 10.26, 9.97], [4.91, 10.63, 3.3], [1.1, 9.98, 4.3], [4.72, 5.18, 4.72], [2.46, 9.88, 1.8], [3.82, 1.61, 6.39], [3.6, 9.34, 5.28]], "Si": [[1.18, 0.12, 8.31], [8.83, 8.93, 2.89], [1.02, 2.65, 3.11]], "Zn": [[3.61, 3.47, 5.11], [6.75, 9.27, 0.37], [9.73, 4.28, 5.0], [6.53, 3.06, 1.91], [5.68, 5.85, 0.27], [4.06, 0.38, 1.55], [9.01, 9.19, 8.5], [0.75, 10.52, 2.39], [5.59, 7.42, 8.69], [10.35, 5.27, 8.62], [8.47, 6.52, 10.45], [3.55, 8.25, 0.81], [5.82, 1.63, 6.99], [8.94, 1.17, 3.93], [4.4, 5.78, 2.91], [5.27, 6.6, 5.85], [3.06, 8.68, 7.04], [5.74, 8.76, 3.22], [2.69, 8.64, 3.5], [6.97, 4.84, 8.27], [9.24, 3.9, 0.27], [4.53, 10.28, 9.14], [5.55, 9.5, 5.98], [1.12, 2.71, 10.47], [7.89, 5.76, 2.78], [5.61, 2.75, 10.1], [6.39, 4.09, 5.04], [3.47, 3.37, 1.37]]}}, "density": {"method": "The volume that VASP's r²SCAN+rVV10 gave after the learned potential's quench.", "known_error": "It was 4% from the measured density (root mean square) in 45 oxide glasses and dense films.", "g_per_cm3": 5.37}, "thermal_conductivity": {"method": "Calculated by the harmonic theory of Allen and Feldman, in r²SCAN+rVV10 without spin, by our plane-wave PAW DFT code. That relaxed the cell's atoms again at its volume, to 0.003 eV/Å, and found its force constants by perturbation theory, at 500 eV and Γ. They were interpolated to 4×4×4 wavevectors, with the long-ranged forces of the Born charges. A mode's diffusivity sums its couplings to the others by the heat flux, and we gave that sum's delta function a Gaussian's standard deviation of 1 meV, which is four spacings of the lower half of the modes. The modes have Bose–Einstein statistics, and the structure is frozen at every temperature. Anharmonicity, the long free paths of sound waves, any electrons' heat and a film's interfaces are left out.", "known_error": "It usually reads low, and it failed its check on films. For about 55 bulk oxide glasses at room temperature, it gave a median 0.8 of the measured value, and 0.65 to 1.1 for eight in ten. About a quarter of those were measured as diffusivities, which we multiplied by our own heat capacities. For 19 oxide and nitride films the median was 0.8 too, but that range was 0.5 to 1.6, and it predicted the changes between one laboratory's films no better than assuming none. In–Zn and In–Ga–Zn oxides read 0.45 to 0.75, and no oxide of Hf or Zr could be checked. Other temperatures are nearly unchecked, and the cold values can be much lower still, as Si₃N₄'s was at 100 K.", "at_300_k_w_per_m_k": 0.71, "along_x_y_and_z_at_300_k_w_per_m_k": [0.708, 0.725, 0.698], "by_temperature_w_per_m_k": {"100 K": 0.431, "150 K": 0.55, "200 K": 0.626, "250 K": 0.676, "300 K": 0.71, "400 K": 0.751, "500 K": 0.773, "600 K": 0.786}}, "dielectric_response": {"method": "Perturbation theory in r²SCAN+rVV10 by our DFT code, on a shifted 2×2×2 mesh, with the ions' part from the harmonic modes at Γ. One soft mode can dominate that part in a cell.", "known_error": "These weren't themselves checked against measurements. In 356 oxide cells both constants were a median 2% above those of a method in VASP, whose static constant erred by about 25% against measured oxides. That one was 1.6 to 1.8 times too high for five of nine films with much La or Zr, and only 0.4 to 0.6 of the four highest measured constants, those of Nb₂O₅, SrTa₂O₆, LaLuO₃ and a bismuth borate.", "electronic_dielectric_constant": 3.85, "static_dielectric_constant": 11.4, "mean_born_charges_e": {"Ge": 3.3, "In": 3.17, "O": -1.96, "Si": 3.28, "Zn": 2.11}}, "run_times": ["r²SCAN+rVV10 relaxation, perturbation theory with a field and Allen–Feldman sums in our DFT code (98 atoms): 588 s on 16 vCPUs (AMD EPYC)."]}